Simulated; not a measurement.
{"material": "amorphous SiO₂/largely crystalline HfO₂ with an oxide layer of 50% Ba and 50% V", "family": "dipole layers between amorphous silica and largely crystalline hafnia", "design": {"dopant": "Ba", "codopant": "V", "share": 50}, "added_cations_1e14_per_cm2": {"Ba": 3.63, "V": 3.63}, "method": "Learned potentials made this structure. NEP89 quenched the two films, and PET-MAD relaxed them, and then, with every mass set to 25 u, melted the middle of the stack at 5000 K, held it at 3200 K for 4.5 ps, cooled it to 1400 K in 9 ps and then to 100 K, and relaxed it. r²SCAN at 500 eV (PAW, Γ point, dipole correction) then relaxed it for up to 12 steps, towards 0.12 eV/Å. Atoms tagged 0 stayed where the potentials put them, and those tagged 2 moved as one body. The undoped stacks' and crystalline oxides' values were calculated beforehand in the DFT code, with the same PAW files. A threshold shift is the vacuum step of a blank, which is the same stack with a layer of HfO₂, less this stack's.", "check_against_measurements": "This method missed its check: for six elements, differences between mean shifts were 0.32 V off, where 0.25 was allowed and predicting no change gives 0.44. That supports a large change's direction, and not its size. The other quantities are unchecked. No measured shift was compared for Ba. No measured shift was compared for V.", "limits": "There is no silicon channel, gate metal or fixed charge, and the layer was put at the interface by hand. The potentials have no explicit long-range electrostatics. PET-MAD's energies favour large dipoles more than r²SCAN's do, so it probably exaggerates differences between layers. The slab's free faces can set its gap. The melt's height is fixed by an assumed volume for each oxide, which the added thickness mostly repeats.", "note": "This is one small glass. Its step scatters from glass to glass by 0.6 to 1.2 V, depending on the layer, so only the mean of many is a prediction. A state's shares are as the DFT code divides it among the atoms, and another division would give other shares.", "zero_of_the_shifts": "The blank only adds HfO₂ to HfO₂, which should shift nothing, yet its vacuum step lies 0.26 ± 0.05 V from that of the stack with no layer, for an unknown cause. So the zero of these shifts is unsure by about that much, and those from the blank were mostly more negative than the measured ones.", "threshold_shift_of_all_cells_V": {"mean": -0.621, "standard_error": 0.083, "cells": 127, "mean_from_the_stack_with_no_layer": -0.362}, "r2SCAN": {"vacuum_step_hafnia_less_silica_eV": -2.415, "slab_gap_eV": 2.302, "highest_filled_state_shares": {"Si": 0.04, "O": 0.95, "Hf": 0.0, "Ba": 0.02, "V": 0.0}, "lowest_empty_state_shares": {"Si": 0.0, "O": 0.25, "Hf": 0.02, "Ba": 0.0, "V": 0.72}, "threshold_shift_V": 0.483, "largest_force_left_eV_per_angstrom": 0.091, "dopants": {"Ba": {"effective_coordination_number": 5.83, "oxygen_bond_angstrom": 2.717, "share_of_its_oxygens_on_Si": 0.55, "share_of_its_oxygens_on_Hf": 0.3}, "V": {"effective_coordination_number": 3.84, "oxygen_bond_angstrom": 1.723, "share_of_its_oxygens_on_Si": 0.06, "share_of_its_oxygens_on_Hf": 0.62}}, "Si_O_Si_bridges": 44, "oxygens_on_one_Si": 8, "O_O_bonds": 0}, "structure_from_the_learned_potentials": {"cell_angstrom": [10.5, 10.5, 30.0], "elements": "Si O O O O Si Si O O O Si O Si O O Si Si O Si Si O O O O O O O Si O O Si O O O O O O O Si O Si Si O O Si O Si O O O O Si O O O O Si O O O Si O O Si O O Si O O Si Si Si O Hf Hf O O O O O O O O Hf O Hf O O O O O Hf O Hf O Hf O O O O O Hf Hf O O Hf Hf O O O O O Hf Hf O O O O Hf Hf O O O O Hf Hf O O O O Hf Hf O O Hf Hf O Hf Hf O O O Hf O O O Ba O O Ba O V O V O O Ba O V O O Ba V O O O", "tags": "0000010110110111001010101011001011000011011001010110110111100001101001002212221211111122212121211221211122121112221111221221121112222221122122111111111111111111111111", "positions_angstrom": [[2.89, 8.423, 5.93], [7.888, 6.806, 6.278], [8.286, 2.009, 7.256], [9.665, 8.575, 5.782], [4.387, 8.602, 5.354], [9.172, 1.764, 12.629], [6.776, 9.222, 8.811], [4.255, 3.447, 9.906], [1.128, 4.123, 13.058], [8.072, 8.752, 7.947], [1.057, 10.398, 12.458], [10.369, 4.814, 10.577], [1.938, 3.24, 6.997], [7.337, 0.004, 9.637], [8.414, 6.6, 14.168], [9.28, 5.934, 10.108], [1.843, 8.073, 8.471], [3.144, 2.26, 6.517], [7.458, 6.407, 12.751], [1.388, 6.0, 6.471], [6.184, 2.048, 10.689], [4.971, 0.527, 5.764], [2.396, 0.345, 13.192], [1.742, 9.541, 5.572], [8.151, 5.872, 11.321], [8.966, 5.626, 8.466], [9.978, 7.415, 10.313], [8.441, 7.53, 15.539], [0.643, 9.047, 7.93], [0.4, 2.81, 6.692], [0.381, 1.53, 10.268], [2.182, 4.626, 6.234], [4.41, 7.994, 12.142], [8.435, 2.428, 17.261], [7.006, 9.18, 5.519], [5.868, 2.868, 6.209], [1.496, 6.551, 8.003], [10.315, 5.756, 6.174], [0.804, 7.801, 11.204], [6.144, 8.19, 9.9], [8.16, 8.385, 6.353], [6.858, 0.636, 11.049], [7.881, 0.822, 12.255], [10.125, 0.452, 6.302], [8.85, 5.644, 6.843], [1.802, 2.277, 10.629], [0.329, 9.528, 6.392], [1.956, 8.138, 10.074], [4.987, 1.571, 8.268], [9.704, 2.228, 11.139], [1.18, 6.511, 12.107], [9.874, 1.693, 7.274], [0.772, 0.086, 10.843], [5.738, 10.112, 11.636], [2.157, 7.042, 5.494], [7.019, 7.941, 12.387], [5.757, 8.45, 11.476], [2.455, 4.79, 10.91], [0.723, 8.81, 12.46], [5.635, 9.435, 7.684], [4.702, 1.822, 6.676], [6.578, 3.609, 8.57], [3.113, 8.473, 7.547], [1.026, 4.937, 11.727], [10.35, 0.756, 13.167], [1.97, 3.516, 8.582], [2.661, 3.49, 10.01], [10.328, 1.296, 8.758], [8.047, 4.34, 6.378], [5.527, 2.661, 9.361], [7.188, 3.207, 7.1], [5.518, 9.542, 6.071], [3.434, 2.086, 22.818], [10.433, 0.616, 24.211], [1.656, 7.239, 19.122], [6.929, 2.086, 22.823], [5.178, 4.574, 24.588], [5.184, 7.015, 24.639], [5.209, 9.182, 20.93], [5.185, 9.823, 24.584], [2.903, 5.675, 18.478], [8.634, 3.502, 21.005], [8.735, 8.639, 20.88], [3.342, 9.865, 20.429], [10.068, 0.738, 15.801], [1.721, 2.103, 19.349], [10.43, 4.614, 22.631], [10.428, 7.337, 22.826], [10.439, 9.865, 22.627], [4.917, 9.439, 17.083], [1.686, 9.82, 24.582], [8.822, 7.276, 18.899], [3.431, 4.615, 22.632], [3.403, 4.952, 20.563], [10.431, 2.089, 22.825], [6.748, 4.879, 20.615], [1.677, 0.681, 20.847], [3.432, 7.335, 22.828], [8.679, 4.574, 24.586], [10.474, 6.017, 18.887], [6.936, 7.333, 22.82], [0.196, 9.681, 16.979], [10.423, 4.71, 20.488], [6.612, 1.025, 19.406], [1.686, 1.762, 24.634], [3.434, 0.616, 24.209], [5.162, 2.432, 19.094], [8.678, 7.018, 24.646], [8.415, 5.959, 20.313], [8.846, 0.669, 20.487], [3.376, 3.414, 19.315], [3.438, 9.86, 22.627], [6.932, 5.867, 24.215], [8.68, 3.204, 23.113], [2.215, 10.243, 16.393], [5.413, 6.838, 17.243], [5.225, 3.348, 20.988], [8.584, 10.178, 17.545], [6.931, 0.618, 24.214], [8.681, 8.454, 23.111], [0.554, 0.51, 18.619], [1.679, 4.57, 24.587], [8.686, 9.826, 24.579], [1.684, 5.987, 20.772], [8.478, 2.291, 19.319], [1.681, 8.451, 23.11], [7.104, 0.947, 15.399], [5.118, 5.96, 20.468], [3.164, 8.643, 18.809], [5.179, 1.767, 24.641], [5.181, 3.206, 23.113], [5.185, 8.452, 23.112], [1.675, 7.012, 24.64], [6.932, 9.863, 22.63], [10.427, 5.866, 24.216], [7.079, 9.824, 20.429], [1.589, 3.453, 20.993], [1.682, 3.204, 23.111], [3.429, 5.865, 24.218], [2.002, 2.967, 17.344], [8.68, 1.766, 24.64], [6.933, 4.611, 22.632], [0.02, 10.017, 20.443], [6.914, 3.652, 19.033], [7.024, 8.428, 18.842], [3.528, 8.133, 15.345], [7.229, 3.984, 15.243], [8.879, 2.847, 13.741], [8.329, 6.701, 16.989], [4.704, 10.138, 14.077], [10.396, 8.584, 18.866], [3.22, 4.202, 17.33], [6.285, 5.447, 13.253], [8.436, 0.928, 16.388], [1.557, 7.91, 17.085], [10.372, 3.127, 19.194], [3.623, 6.041, 13.428], [7.022, 8.396, 15.635], [3.052, 8.817, 16.777], [3.713, 0.955, 19.267], [4.804, 3.353, 17.277], [1.272, 2.421, 14.773], [6.141, 8.251, 17.211], [9.733, 8.462, 15.683], [1.647, 8.61, 20.881], [3.096, 4.777, 15.803]]}, "structure_after_r2SCAN": {"cell_angstrom": [10.5, 10.5, 30.0], "elements": "Si O O O O Si Si O O O Si O Si O O Si Si O Si Si O O O O O O O Si O O Si O O O O O O O Si O Si Si O O Si O Si O O O O Si O O O O Si O O O Si O O Si O O Si O O Si Si Si O Hf Hf O O O O O O O O Hf O Hf O O O O O Hf O Hf O Hf O O O O O Hf Hf O O Hf Hf O O O O O Hf Hf O O O O Hf Hf O O O O Hf Hf O O O O Hf Hf O O Hf Hf O Hf Hf O O O Hf O O O Ba O O Ba O V O V O O Ba O V O O Ba V O O O", "tags": "0000010110110111001010101011001011000011011001010110110111100001101001002212221211111122212121211221211122121112221111221221121112222221122122111111111111111111111111", "positions_angstrom": [[2.89, 8.423, 5.93], [7.888, 6.806, 6.278], [8.286, 2.009, 7.256], [9.665, 8.575, 5.782], [4.387, 8.602, 5.354], [9.1, 1.738, 12.54], [6.776, 9.222, 8.811], [4.259, 3.484, 9.892], [1.126, 4.033, 13.004], [8.072, 8.752, 7.947], [0.953, 10.335, 12.423], [10.38, 4.766, 10.541], [1.938, 3.24, 6.997], [7.29, 0.006, 9.643], [8.545, 6.052, 13.836], [9.263, 5.85, 10.066], [1.843, 8.073, 8.471], [3.144, 2.26, 6.517], [7.423, 6.033, 12.579], [1.388, 6.0, 6.471], [6.035, 1.956, 10.707], [4.971, 0.527, 5.764], [2.262, 0.289, 13.197], [1.742, 9.541, 5.572], [8.033, 5.607, 11.11], [8.966, 5.626, 8.466], [9.894, 7.336, 10.379], [8.616, 6.765, 15.288], [0.643, 9.047, 7.93], [0.4, 2.81, 6.692], [0.384, 1.514, 10.254], [2.182, 4.626, 6.234], [4.403, 7.804, 12.052], [8.747, 1.798, 16.77], [7.006, 9.18, 5.519], [5.868, 2.868, 6.209], [1.496, 6.551, 8.003], [10.315, 5.756, 6.174], [0.752, 7.729, 11.209], [6.197, 8.132, 9.871], [8.16, 8.385, 6.353], [6.756, 0.563, 11.059], [7.787, 0.851, 12.223], [10.125, 0.452, 6.302], [8.85, 5.644, 6.843], [1.818, 2.236, 10.611], [0.329, 9.528, 6.392], [1.894, 8.102, 10.082], [4.987, 1.571, 8.268], [9.685, 2.223, 11.094], [1.164, 6.455, 12.114], [9.874, 1.693, 7.274], [0.748, 0.056, 10.812], [5.778, 9.926, 11.691], [2.157, 7.042, 5.494], [6.984, 7.599, 12.35], [5.787, 8.262, 11.451], [2.435, 4.762, 10.887], [0.617, 8.757, 12.443], [5.635, 9.435, 7.684], [4.702, 1.822, 6.676], [6.578, 3.609, 8.57], [3.113, 8.473, 7.547], [1.003, 4.894, 11.708], [10.222, 0.687, 13.07], [1.97, 3.516, 8.582], [2.664, 3.462, 9.995], [10.328, 1.296, 8.758], [8.047, 4.34, 6.378], [5.516, 2.658, 9.356], [7.188, 3.207, 7.1], [5.518, 9.542, 6.071], [3.614, 1.013, 22.435], [10.613, -0.458, 23.828], [1.823, 6.23, 18.745], [7.109, 1.012, 22.44], [5.358, 3.5, 24.205], [5.364, 5.941, 24.256], [5.392, 8.136, 20.554], [5.365, 8.749, 24.201], [3.112, 4.68, 18.122], [8.804, 2.402, 20.601], [8.925, 7.574, 20.511], [3.528, 8.837, 20.078], [10.312, -0.113, 15.462], [1.954, 1.092, 19.043], [10.61, 3.54, 22.248], [10.608, 6.264, 22.443], [10.618, 8.791, 22.244], [5.07, 8.56, 16.897], [1.866, 8.746, 24.199], [9.024, 6.268, 18.536], [3.611, 3.541, 22.249], [3.598, 3.95, 20.199], [10.611, 1.015, 22.442], [6.977, 3.76, 20.223], [1.872, -0.349, 20.533], [3.612, 6.261, 22.445], [8.859, 3.5, 24.203], [10.659, 5.01, 18.492], [7.116, 6.26, 22.436], [0.433, 8.915, 16.657], [10.576, 3.667, 20.091], [6.761, -0.004, 19.11], [1.866, 0.688, 24.251], [3.614, -0.458, 23.826], [5.352, 1.388, 18.723], [8.857, 5.944, 24.263], [8.613, 4.89, 19.911], [9.031, -0.373, 20.15], [3.599, 2.416, 18.967], [3.618, 8.786, 22.244], [7.112, 4.794, 23.832], [8.86, 2.13, 22.73], [2.438, 9.361, 16.177], [5.615, 5.906, 16.798], [5.445, 2.262, 20.617], [8.758, 9.779, 17.422], [7.11, -0.456, 23.83], [8.861, 7.38, 22.728], [0.755, -0.449, 18.342], [1.859, 3.496, 24.204], [8.865, 8.753, 24.196], [1.853, 4.95, 20.384], [8.695, 1.179, 18.818], [1.861, 7.377, 22.727], [7.28, 0.196, 15.114], [5.352, 4.873, 20.092], [3.353, 7.61, 18.484], [5.359, 0.693, 24.258], [5.36, 2.132, 22.73], [5.364, 7.378, 22.729], [1.855, 5.938, 24.257], [7.112, 8.79, 22.247], [10.607, 4.792, 23.833], [7.273, 8.81, 20.08], [1.777, 2.422, 20.63], [1.862, 2.13, 22.728], [3.608, 4.792, 23.835], [2.195, 2.026, 17.029], [8.859, 0.693, 24.257], [7.113, 3.538, 22.248], [0.196, 8.993, 20.102], [7.112, 2.564, 18.611], [7.275, 7.491, 18.453], [3.8, 7.387, 15.038], [7.063, 3.577, 15.247], [8.863, 2.758, 13.725], [8.516, 5.74, 16.602], [4.404, 9.787, 13.971], [10.551, 7.624, 18.47], [3.435, 3.223, 16.984], [6.278, 5.056, 13.11], [8.663, 0.259, 15.996], [1.781, 6.934, 16.714], [10.567, 2.103, 18.82], [3.758, 5.571, 13.149], [7.254, 7.687, 15.477], [3.237, 7.886, 16.505], [3.873, -0.061, 18.921], [4.996, 2.339, 16.901], [0.896, 2.364, 14.757], [6.277, 7.372, 16.908], [9.9, 7.66, 15.534], [1.821, 7.567, 20.511], [3.31, 3.852, 15.475]]}, "run_times": ["melt and quench of 2 cells with the learned potential PET-MAD, 64 runs (166 atoms): 2,913 to 5,235 s each on 4 vCPUs (AMD EPYC, Intel Xeon).", "r²SCAN relaxation, 128 runs (166 atoms): 122 to 1,188 s each on 16 vCPUs (AMD EPYC, Intel Xeon).", "HSE06 single point, 4 runs (166 atoms): 581 to 1,053 s each on 16 vCPUs (AMD EPYC)."]}